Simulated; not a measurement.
{"formula": "Na3Br2Cl", "space_group": "Immm", "property": "band gap", "method": {"name": "HSE06, without phonons or spin–orbit coupling, but for the values that name the coupling", "program": "dft"}, "notes": ["The change that spin–orbit coupling makes to the gap is from HSE06 made self-consistent with it."], "values": {"band_gap_eV": 5.66, "gap_type": "direct", "valence_top_at": "Γ", "conduction_bottom_at": "Γ", "least_direct_gap_eV": 5.66, "band_gap_with_spin_orbit_eV": 5.54, "least_direct_gap_with_spin_orbit_eV": 5.54}, "structure": {"cell": {"a": 4.09, "b": 5.802, "c": 12.287}, "sites": [["Na", "2a", 0, 0, 0], ["Na", "4i", 0, 0, 0.3425], ["Br", "4j", 0.5, 0, 0.1678], ["Cl", "2d", 0.5, 0, 0.5]], "relaxed_in": "r²SCAN+rVV10", "starting_structure": "a calculated one from the Alexandria database"}, "ground_state": {"method": "r²SCAN+rVV10", "program": "dft", "energy_above_hull_meV_per_atom": 6, "band_gap_eV": 5.13, "magnetic_order": "none"}, "notes_on_the_results": {"on_the_method": {"known_error": "In our tests on ten ionic halides to which it gave 4 to 6 eV, HSE06 was 1.1 to 2.6 eV narrower than the measured band gap."}}, "run_times": {"this_property": ["HSE06 single point with band energies (6 atoms, 48 k-points, bands at 2 k-points): 9 s on 16 vCPUs (Intel Xeon).", "r²SCAN+SOC single point with band energies (6 atoms, 48 k-points, with a search for the band edges over many further k-points): 3 s on 16 vCPUs (AMD EPYC).", "HSE06+SOC single point (6 atoms, 48 k-points): 15 s on 16 vCPUs (AMD EPYC).", "r²SCAN single point, 2 runs (6 atoms): 8 s (243 k-points) and 9 s (64 k-points) on 4 vCPUs (Intel Xeon).", "r²SCAN single point with band energies, 2 runs (6 atoms, 64 k-points): 9 s (bands at 4 k-points) and 10 s (bands at 91 k-points) on 4 vCPUs (Intel Xeon).", "Together these used 9.6 vCPU-minutes."]}}